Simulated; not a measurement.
{"material": "amorphous Ti₀.₉Mg₀.₁O₁.₉ on 4H-SiC", "family": "amorphous insulators on GaN and silicon carbide", "design": {"channel": "4H-SiC", "host": "Ti", "guest": "Mg", "share": 0.1, "nitrogen": 0}, "what": "one periodic stack of amorphous Ti₀.₉Mg₀.₁O₁.₉ and 4H-SiC(0001), with two interfaces", "formula": "Mg3Ti31C120H24O77Si120", "method": "Quenched from the melt with the learned potential PET-MAD, and partly relaxed in r²SCAN with the channel's inner planes held. The barriers use this stack's line-up, HSE06 edges for the channel, and dielectric-dependent PBE0 edges for the vibrating glass. The channel is two mirrored halves, whose backs are capped with hydrogen and face each other across a gap.", "check_against_measurements": {"summary": "Barriers for holes were compared with 18 photoemission values from three groups, mostly of simple oxides on GaN. A change of insulator within one group's values was 0.63 eV off, against 1.03 eV for predicting no change, but among the metal oxides alone it was hardly better than predicting no change. Barriers for electrons failed the same check (1.6 eV off, no better than no change), and oxynitrides, the interface's own dipole and the other properties are unchecked.", "properties": {"barrier for holes": {"bar": "missed, with an error in a change of 0.63 eV, where 0.5 was allowed and predicting no change gives 1.03", "least_change_taken_as_resolved": "0.65 eV"}}, "failed": {"barrier for electrons": "an error in a change of 1.63 eV, against a bar of 0.50 and 1.60 for predicting no change"}}, "known_limit": "Against 12 measured cases on GaN and SiC, ten of this method's conduction edges were within about 0.8 eV, as often high as low. MgO's was about 3 eV too low, and that of an oxide of Al and Ti 1.5 eV too high. So a change in the barrier for electrons between insulators was no better than predicting none.", "caveats": ["By our own rule, a cell is partly crystallised if its cations' strongest Bragg peak is over half a perfect crystal's. Glassy ones have 0.15 to 0.4 of it, and some lie between.", "The hybrid's gaps of these glasses can miss those of real films by about 2 eV either way. Silica's is 9.9 eV against a measured 8.9 (Afanas'ev and Stesmans, 2000), and MgO's barriers on GaN are 2.3 eV for holes and 0.1 for electrons, against a measured 1.2 and 2.8 (Supardan and colleagues, 2019)."], "quench_ps": 13.8, "partly_crystallised": false, "strongest_bragg_peak_of_the_cations": 0.301, "barriers_ev": {"electrons": -0.567, "holes": 2.079}, "r2scan_gap_at_one_k_point_ev": 1.753, "largest_force_left_ev_angstrom": 0.064, "structure_from_learned_potential": {"lattice_angstrom": [[9.228, 5.328, 0.0], [-9.228, 5.328, 0.0], [0.0, 0.0, 44.042]], "sites_fractional": [["Si", 0.0, 0.5038, 0.6236], ["Si", 0.1643, 0.8351, 0.622], ["Si", 0.9996, 0.0004, 0.6227], ["Si", 0.1631, 0.3343, 0.6228], ["Si", 0.3323, 0.6726, 0.6219], ["Si", 0.3306, 0.1702, 0.6213], ["Si", 0.498, 0.5021, 0.6215], ["Si", 0.6631, 0.8316, 0.6225], ["Si", 0.4992, 0.0036, 0.6213], ["Si", 0.6659, 0.3359, 0.6223], ["Si", 0.8287, 0.6627, 0.6227], ["Si", 0.8358, 0.1676, 0.6234], ["C", 0.1666, 0.6703, 0.6076], ["C", 0.3314, 0.0028, 0.6076], ["C", 0.1642, 0.1684, 0.6076], ["C", 0.3307, 0.5025, 0.6086], ["C", 0.5, 0.837, 0.6075], ["C", 0.4987, 0.3353, 0.6076], ["C", 0.6652, 0.6667, 0.6077], ["C", 0.8318, 0.9991, 0.6089], ["C", 0.6684, 0.1691, 0.6089], ["C", 0.8314, 0.4996, 0.6077], ["C", 0.9962, 0.8319, 0.6085], ["C", 0.9988, 0.3351, 0.6085], ["Si", 0.1666, 0.6672, 0.5652], ["Si", 0.3328, 0.0002, 0.565], ["Si", 0.166, 0.167, 0.5651], ["Si", 0.3325, 0.5003, 0.5654], ["Si", 0.5, 0.834, 0.565], ["Si", 0.5, 0.3339, 0.565], ["Si", 0.6666, 0.6666, 0.5651], ["Si", 0.8331, 0.9998, 0.5657], ["Si", 0.6675, 0.1674, 0.5655], ["Si", 0.833, 0.4998, 0.5653], ["Si", 0.999, 0.8327, 0.5654], ["Si", 0.9997, 0.3336, 0.5656], ["C", 0.1667, 0.5, 0.5509], ["C", 0.3333, 0.8333, 0.5509], ["C", 0.1667, 1.0, 0.5509], ["C", 0.3333, 0.3333, 0.5509], ["C", 0.5, 0.6667, 0.5509], ["C", 0.5, 0.1667, 0.5509], ["C", 0.6667, 0.5, 0.5509], ["C", 0.8333, 0.8333, 0.5509], ["C", 0.6667, 1.0, 0.5509], ["C", 0.8333, 0.3333, 0.5509], ["C", 0.0, 0.6667, 0.5509], ["C", 0.0, 0.1667, 0.5509], ["Si", 0.1667, 0.5, 0.5079], ["Si", 0.3333, 0.8333, 0.5079], ["Si", 0.1667, 1.0, 0.5079], ["Si", 0.3333, 0.3333, 0.5079], ["Si", 0.5, 0.6667, 0.5079], ["Si", 0.5, 0.1667, 0.5079], ["Si", 0.6667, 0.5, 0.5079], ["Si", 0.8333, 0.8333, 0.5079], ["Si", 0.6667, 1.0, 0.5079], ["Si", 0.8333, 0.3333, 0.5079], ["Si", 0.0, 0.6667, 0.5079], ["Si", 0.0, 0.1667, 0.5079], ["C", 0.1667, 0.6667, 0.4936], ["C", 0.3333, 0.0, 0.4936], ["C", 0.1667, 0.1667, 0.4936], ["C", 0.3333, 0.5, 0.4936], ["C", 0.5, 0.8333, 0.4936], ["C", 0.5, 0.3333, 0.4936], ["C", 0.6667, 0.6667, 0.4936], ["C", 0.8333, 0.0, 0.4936], ["C", 0.6667, 0.1667, 0.4936], ["C", 0.8333, 0.5, 0.4936], ["C", 0.0, 0.8333, 0.4936], ["C", 0.0, 0.3333, 0.4936], ["Si", 0.1667, 0.6667, 0.4507], ["Si", 0.3333, 0.0, 0.4507], ["Si", 0.1667, 0.1667, 0.4507], ["Si", 0.3333, 0.5, 0.4507], ["Si", 0.5, 0.8333, 0.4507], ["Si", 0.5, 0.3333, 0.4507], ["Si", 0.6667, 0.6667, 0.4507], ["Si", 0.8333, 0.0, 0.4507], ["Si", 0.6667, 0.1667, 0.4507], ["Si", 0.8333, 0.5, 0.4507], ["Si", 0.0, 0.8333, 0.4507], ["Si", 0.0, 0.3333, 0.4507], ["C", 1.0, 0.5, 0.4366], ["C", 0.1667, 0.8333, 0.4366], ["C", 0.0, 0.0, 0.4366], ["C", 0.1667, 0.3333, 0.4366], ["C", 0.3333, 0.6667, 0.4366], ["C", 0.3333, 0.1667, 0.4366], ["C", 0.5, 0.5, 0.4366], ["C", 0.6667, 0.8333, 0.4366], ["C", 0.5, 1.0, 0.4366], ["C", 0.6667, 0.3333, 0.4366], ["C", 0.8333, 0.6667, 0.4366], ["C", 0.8333, 0.1667, 0.4366], ["Si", 1.0, 0.5, 0.3936], ["Si", 0.1667, 0.8333, 0.3936], ["Si", 0.0, 0.0, 0.3936], ["Si", 0.1667, 0.3333, 0.3936], ["Si", 0.3333, 0.6667, 0.3936], ["Si", 0.3333, 0.1667, 0.3936], ["Si", 0.5, 0.5, 0.3936], ["Si", 0.6667, 0.8333, 0.3936], ["Si", 0.5, 1.0, 0.3936], ["Si", 0.6667, 0.3333, 0.3936], ["Si", 0.8333, 0.6667, 0.3936], ["Si", 0.8333, 0.1667, 0.3936], ["C", 0.1667, 0.6667, 0.3792], ["C", 0.3333, 0.0, 0.3792], ["C", 0.1667, 0.1667, 0.3792], ["C", 0.3333, 0.5, 0.3792], ["C", 0.5, 0.8333, 0.3792], ["C", 0.5, 0.3333, 0.3792], ["C", 0.6667, 0.6667, 0.3792], ["C", 0.8333, 0.0, 0.3792], ["C", 0.6667, 0.1667, 0.3792], ["C", 0.8333, 0.5, 0.3792], ["C", 0.0, 0.8333, 0.3792], ["C", 0.0, 0.3333, 0.3792], ["H", 0.1667, 0.6667, 0.3549], ["H", 0.3333, 0.0, 0.3549], ["H", 0.1667, 0.1667, 0.3549], ["H", 0.3333, 0.5, 0.3549], ["H", 0.5, 0.8333, 0.3549], ["H", 0.5, 0.3333, 0.3549], ["H", 0.6667, 0.6667, 0.3549], ["H", 0.8333, 0.0, 0.3549], ["H", 0.6667, 0.1667, 0.3549], ["H", 0.8333, 0.5, 0.3549], ["H", 0.0, 0.8333, 0.3549], ["H", 0.0, 0.3333, 0.3549], ["Si", 0.9988, 0.5029, 0.0015], ["Si", 0.1659, 0.8334, 0.0001], ["Si", 0.9991, 0.0057, 0.9993], ["Si", 0.1648, 0.3369, 0.0001], ["Si", 0.3322, 0.6694, 0.9991], ["Si", 0.3293, 0.1701, 0.0005], ["Si", 0.4988, 0.5021, 0.9986], ["Si", 0.6703, 0.8395, 0.9999], ["Si", 0.499, 0.0026, 0.0007], ["Si", 0.6658, 0.3379, 0.0005], ["Si", 0.8326, 0.6663, 0.9991], ["Si", 0.8341, 0.1709, 0.0006], ["C", 0.1668, 0.6682, 0.0149], ["C", 0.3317, 0.0029, 0.014], ["C", 0.1643, 0.1695, 0.0146], ["C", 0.3332, 0.503, 0.0136], ["C", 0.5003, 0.8352, 0.0137], ["C", 0.4982, 0.3355, 0.0142], ["C", 0.6663, 0.6692, 0.0131], ["C", 0.8342, 0.0044, 0.0149], ["C", 0.6664, 0.1701, 0.014], ["C", 0.8325, 0.5019, 0.0152], ["C", 0.9989, 0.8367, 0.0129], ["C", 0.9994, 0.3364, 0.0149], ["Si", 0.1669, 0.6668, 0.0573], ["Si", 0.3329, 0.0005, 0.0571], ["Si", 0.1661, 0.167, 0.0572], ["Si", 0.3335, 0.5006, 0.0567], ["Si", 0.5, 0.8332, 0.0569], ["Si", 0.4996, 0.3339, 0.057], ["Si", 0.6665, 0.6669, 0.0565], ["Si", 0.8337, 0.0007, 0.0573], ["Si", 0.6668, 0.1674, 0.0571], ["Si", 0.8331, 0.5004, 0.0575], ["Si", 0.9996, 0.8339, 0.0565], ["Si", 0.0, 0.3338, 0.0574], ["C", 0.1667, 0.5, 0.0713], ["C", 0.3333, 0.8333, 0.0713], ["C", 0.1667, 1.0, 0.0713], ["C", 0.3333, 0.3333, 0.0713], ["C", 0.5, 0.6667, 0.0713], ["C", 0.5, 0.1667, 0.0713], ["C", 0.6667, 0.5, 0.0713], ["C", 0.8333, 0.8333, 0.0713], ["C", 0.6667, 1.0, 0.0713], ["C", 0.8333, 0.3333, 0.0713], ["C", 0.0, 0.6667, 0.0713], ["C", 0.0, 0.1667, 0.0713], ["Si", 0.1667, 0.5, 0.1143], ["Si", 0.3333, 0.8333, 0.1143], ["Si", 0.1667, 1.0, 0.1143], ["Si", 0.3333, 0.3333, 0.1143], ["Si", 0.5, 0.6667, 0.1143], ["Si", 0.5, 0.1667, 0.1143], ["Si", 0.6667, 0.5, 0.1143], ["Si", 0.8333, 0.8333, 0.1143], ["Si", 0.6667, 1.0, 0.1143], ["Si", 0.8333, 0.3333, 0.1143], ["Si", 0.0, 0.6667, 0.1143], ["Si", 0.0, 0.1667, 0.1143], ["C", 0.1667, 0.6667, 0.1287], ["C", 0.3333, 0.0, 0.1287], ["C", 0.1667, 0.1667, 0.1287], ["C", 0.3333, 0.5, 0.1287], ["C", 0.5, 0.8333, 0.1287], ["C", 0.5, 0.3333, 0.1287], ["C", 0.6667, 0.6667, 0.1287], ["C", 0.8333, 0.0, 0.1287], ["C", 0.6667, 0.1667, 0.1287], ["C", 0.8333, 0.5, 0.1287], ["C", 0.0, 0.8333, 0.1287], ["C", 0.0, 0.3333, 0.1287], ["Si", 0.1667, 0.6667, 0.1715], ["Si", 0.3333, 0.0, 0.1715], ["Si", 0.1667, 0.1667, 0.1715], ["Si", 0.3333, 0.5, 0.1715], ["Si", 0.5, 0.8333, 0.1715], ["Si", 0.5, 0.3333, 0.1715], ["Si", 0.6667, 0.6667, 0.1715], ["Si", 0.8333, 0.0, 0.1715], ["Si", 0.6667, 0.1667, 0.1715], ["Si", 0.8333, 0.5, 0.1715], ["Si", 0.0, 0.8333, 0.1715], ["Si", 0.0, 0.3333, 0.1715], ["C", 1.0, 0.5, 0.1857], ["C", 0.1667, 0.8333, 0.1857], ["C", 0.0, 0.0, 0.1857], ["C", 0.1667, 0.3333, 0.1857], ["C", 0.3333, 0.6667, 0.1857], ["C", 0.3333, 0.1667, 0.1857], ["C", 0.5, 0.5, 0.1857], ["C", 0.6667, 0.8333, 0.1857], ["C", 0.5, 1.0, 0.1857], ["C", 0.6667, 0.3333, 0.1857], ["C", 0.8333, 0.6667, 0.1857], ["C", 0.8333, 0.1667, 0.1857], ["Si", 1.0, 0.5, 0.2287], ["Si", 0.1667, 0.8333, 0.2287], ["Si", 0.0, 0.0, 0.2287], ["Si", 0.1667, 0.3333, 0.2287], ["Si", 0.3333, 0.6667, 0.2287], ["Si", 0.3333, 0.1667, 0.2287], ["Si", 0.5, 0.5, 0.2287], ["Si", 0.6667, 0.8333, 0.2287], ["Si", 0.5, 1.0, 0.2287], ["Si", 0.6667, 0.3333, 0.2287], ["Si", 0.8333, 0.6667, 0.2287], ["Si", 0.8333, 0.1667, 0.2287], ["C", 0.1667, 0.6667, 0.243], ["C", 0.3333, 0.0, 0.243], ["C", 0.1667, 0.1667, 0.243], ["C", 0.3333, 0.5, 0.243], ["C", 0.5, 0.8333, 0.243], ["C", 0.5, 0.3333, 0.243], ["C", 0.6667, 0.6667, 0.243], ["C", 0.8333, 0.0, 0.243], ["C", 0.6667, 0.1667, 0.243], ["C", 0.8333, 0.5, 0.243], ["C", 0.0, 0.8333, 0.243], ["C", 0.0, 0.3333, 0.243], ["H", 0.1667, 0.6667, 0.2673], ["H", 0.3333, 0.0, 0.2673], ["H", 0.1667, 0.1667, 0.2673], ["H", 0.3333, 0.5, 0.2673], ["H", 0.5, 0.8333, 0.2673], ["H", 0.5, 0.3333, 0.2673], ["H", 0.6667, 0.6667, 0.2673], ["H", 0.8333, 0.0, 0.2673], ["H", 0.6667, 0.1667, 0.2673], ["H", 0.8333, 0.5, 0.2673], ["H", 0.0, 0.8333, 0.2673], ["H", 0.0, 0.3333, 0.2673], ["O", 0.5906, 0.9731, 0.854], ["O", 0.5955, 0.2557, 0.8631], ["O", 0.9441, 0.9958, 0.7861], ["Mg", 0.0075, 0.667, 0.6849], ["Ti", 0.6509, 0.8708, 0.8808], ["Ti", 0.5137, 0.6826, 0.6882], ["O", 0.0464, 0.2543, 0.7736], ["O", 0.785, 0.2274, 0.7603], ["Ti", 0.185, 0.6991, 0.935], ["Ti", 0.8828, 0.416, 0.7403], ["Ti", 0.4988, 0.1766, 0.6861], ["O", 0.6039, 0.1621, 0.7155], ["O", 0.9935, 0.5012, 0.9639], ["O", 0.1682, 0.5204, 0.9178], ["O", 0.494, 0.5046, 0.659], ["O", 0.6471, 0.4505, 0.9117], ["O", 0.5193, 0.7098, 0.8955], ["O", 0.3467, 0.6969, 0.6591], ["O", 0.6592, 0.0047, 0.9134], ["Ti", 0.572, 0.1852, 0.7562], ["Ti", 0.3169, 0.9967, 0.7894], ["O", 0.3211, 0.84, 0.9118], ["O", 0.65, 0.3334, 0.6597], ["Ti", 0.4671, 0.8326, 0.7951], ["Ti", 0.9964, 0.0033, 0.8733], ["Ti", 0.2338, 0.7352, 0.7504], ["O", 0.8528, 0.1648, 0.6604], ["O", 0.3263, 0.6696, 0.9618], ["O", 0.6866, 0.9553, 0.786], ["O", 0.8425, 0.175, 0.9631], ["O", 0.8352, 0.9203, 0.9022], ["O", 0.9919, 0.5705, 0.8542], ["Ti", 0.6304, 0.1448, 0.8376], ["Ti", 0.4857, 0.0065, 0.9238], ["Ti", 0.8178, 0.5009, 0.9358], ["O", 0.1621, 0.3279, 0.6603], ["O", 0.958, 0.3336, 0.712], ["O", 0.9997, 0.1944, 0.9172], ["Ti", 0.6818, 0.5132, 0.69], ["O", 0.1538, 0.3348, 0.963], ["Mg", 0.9802, 0.8547, 0.7575], ["O", 0.6957, 0.866, 0.963], ["O", 0.9994, 0.0262, 0.9617], ["O", 0.164, 0.8412, 0.6594], ["O", 0.3279, 0.011, 0.7004], ["O", 0.345, 0.863, 0.816], ["O", 0.046, 0.8796, 0.8584], ["Ti", 0.3539, 0.8479, 0.6857], ["O", 0.6469, 0.6434, 0.7076], ["O", 0.4687, 0.162, 0.9176], ["O", 0.3367, 0.6493, 0.7757], ["Ti", 0.8596, 0.1028, 0.7618], ["O", 0.7315, 0.4708, 0.8254], ["O", 0.7949, 0.8911, 0.846], ["O", 0.0504, 0.1491, 0.8444], ["O", 0.1347, 0.0611, 0.9036], ["O", 0.3295, 0.1781, 0.6587], ["O", 0.2608, 0.3748, 0.8067], ["O", 0.3825, 0.1302, 0.7582], ["Ti", 0.0087, 0.3624, 0.9334], ["O", 0.3523, 0.5058, 0.7063], ["O", 0.8303, 0.6441, 0.9626], ["O", 0.0009, 0.6616, 0.916], ["O", 0.4948, 0.342, 0.7024], ["Ti", 0.1145, 0.1668, 0.8068], ["Ti", 0.7209, 0.5219, 0.786], ["O", 0.643, 0.8092, 0.659], ["O", 0.171, 0.8188, 0.9636], ["O", 0.8943, 0.5119, 0.7813], ["Ti", 0.1447, 0.0038, 0.6891], ["Ti", 0.1689, 0.4595, 0.7808], ["O", 0.498, 0.0034, 0.9639], ["O", 0.7877, 0.6359, 0.8723], ["O", 0.4908, 0.0114, 0.6587], ["O", 0.0062, 0.5197, 0.6591], ["Ti", 0.1622, 0.1812, 0.9341], ["O", 0.2198, 0.0779, 0.8075], ["O", 0.1498, 0.8304, 0.7693], ["O", 0.1629, 0.1828, 0.7056], ["O", 0.8597, 0.3711, 0.9164], ["O", 0.6655, 0.3809, 0.7546], ["O", 0.8226, 0.2605, 0.8295], ["O", 0.025, 0.8681, 0.7136], ["O", 0.089, 0.5285, 0.7509], ["Ti", 0.9119, 0.4532, 0.8218], ["O", 0.3177, 0.1819, 0.9632], ["O", 0.4777, 0.8154, 0.7076], ["O", 0.5481, 0.7183, 0.8152], ["O", 0.0139, 0.0046, 0.6597], ["Ti", 0.7582, 0.85, 0.8068], ["O", 0.8413, 0.524, 0.7124], ["Ti", 0.9746, 0.7004, 0.876], ["Ti", 0.4821, 0.3249, 0.9357], ["Ti", 0.4458, 0.5132, 0.8177], ["O", 0.1933, 0.7308, 0.7107], ["O", 0.5384, 0.1224, 0.8001], ["Ti", 0.8185, 0.0138, 0.9378], ["O", 0.5283, 0.474, 0.7883], ["O", 0.0976, 0.4922, 0.8124], ["O", 0.3363, 0.3413, 0.9174], ["O", 0.8, 0.7219, 0.7829], ["O", 0.6629, 0.351, 0.9632], ["O", 0.4853, 0.4565, 0.8532], ["O", 0.492, 0.4938, 0.9615], ["Mg", 0.3844, 0.5615, 0.9288], ["Ti", 0.3228, 0.3485, 0.688], ["O", 0.4185, 0.9053, 0.7604], ["Ti", 0.6378, 0.4458, 0.8667], ["Ti", 0.9785, 0.2026, 0.6921], ["O", 0.8749, 0.0604, 0.7239], ["O", 0.818, 0.6435, 0.66]]}, "structure_after_r2scan": {"lattice_angstrom": [[9.228, 5.328, 0.0], [-9.228, 5.328, 0.0], [0.0, 0.0, 44.042]], "sites_fractional": [["Si", 0.0002, 0.5, 0.6234], ["Si", 0.1648, 0.8319, 0.6215], ["Si", 1.0, 0.9979, 0.6232], ["Si", 0.1638, 0.3303, 0.6227], ["Si", 0.3318, 0.6682, 0.6211], ["Si", 0.3318, 0.1664, 0.6213], ["Si", 0.4978, 0.4987, 0.6214], ["Si", 0.6622, 0.8278, 0.623], ["Si", 0.4992, 0.9994, 0.621], ["Si", 0.6665, 0.333, 0.6222], ["Si", 0.8292, 0.6592, 0.6229], ["Si", 0.836, 0.1642, 0.6229], ["C", 0.1662, 0.667, 0.6075], ["C", 0.332, 0.9995, 0.6076], ["C", 0.1648, 0.1649, 0.6078], ["C", 0.3307, 0.4989, 0.6086], ["C", 0.5002, 0.8336, 0.6075], ["C", 0.4992, 0.3327, 0.6078], ["C", 0.6655, 0.664, 0.6083], ["C", 0.8314, 0.9953, 0.6092], ["C", 0.6683, 0.1661, 0.609], ["C", 0.8319, 0.497, 0.6078], ["C", 0.9964, 0.8296, 0.609], ["C", 0.9996, 0.3321, 0.6085], ["Si", 0.1665, 0.6667, 0.565], ["Si", 0.3328, 0.9997, 0.5649], ["Si", 0.166, 0.1662, 0.5651], ["Si", 0.3323, 0.4995, 0.5652], ["Si", 0.5002, 0.8336, 0.5649], ["Si", 0.5, 0.3335, 0.565], ["Si", 0.6668, 0.6662, 0.5652], ["Si", 0.8329, 0.9988, 0.5657], ["Si", 0.6675, 0.1669, 0.5654], ["Si", 0.8329, 0.4993, 0.5653], ["Si", 0.9989, 0.8323, 0.5655], ["Si", 0.9999, 0.3332, 0.5655], ["C", 0.1667, 0.5, 0.5509], ["C", 0.3333, 0.8333, 0.5509], ["C", 0.1667, 1.0, 0.5509], ["C", 0.3333, 0.3333, 0.5509], ["C", 0.5, 0.6667, 0.5509], ["C", 0.5, 0.1667, 0.5509], ["C", 0.6667, 0.5, 0.5509], ["C", 0.8333, 0.8333, 0.5509], ["C", 0.6667, 1.0, 0.5509], ["C", 0.8333, 0.3333, 0.5509], ["C", 0.0, 0.6667, 0.5509], ["C", 0.0, 0.1667, 0.5509], ["Si", 0.1667, 0.5, 0.5079], ["Si", 0.3333, 0.8333, 0.5079], ["Si", 0.1667, 1.0, 0.5079], ["Si", 0.3333, 0.3333, 0.5079], ["Si", 0.5, 0.6667, 0.5079], ["Si", 0.5, 0.1667, 0.5079], ["Si", 0.6667, 0.5, 0.5079], ["Si", 0.8333, 0.8333, 0.5079], ["Si", 0.6667, 1.0, 0.5079], ["Si", 0.8333, 0.3333, 0.5079], ["Si", 0.0, 0.6667, 0.5079], ["Si", 0.0, 0.1667, 0.5079], ["C", 0.1667, 0.6667, 0.4936], ["C", 0.3333, 0.0, 0.4936], ["C", 0.1667, 0.1667, 0.4936], ["C", 0.3333, 0.5, 0.4936], ["C", 0.5, 0.8333, 0.4936], ["C", 0.5, 0.3333, 0.4936], ["C", 0.6667, 0.6667, 0.4936], ["C", 0.8333, 0.0, 0.4936], ["C", 0.6667, 0.1667, 0.4936], ["C", 0.8333, 0.5, 0.4936], ["C", 0.0, 0.8333, 0.4936], ["C", 0.0, 0.3333, 0.4936], ["Si", 0.1667, 0.6667, 0.4507], ["Si", 0.3333, 0.0, 0.4507], ["Si", 0.1667, 0.1667, 0.4507], ["Si", 0.3333, 0.5, 0.4507], ["Si", 0.5, 0.8333, 0.4507], ["Si", 0.5, 0.3333, 0.4507], ["Si", 0.6667, 0.6667, 0.4507], ["Si", 0.8333, 0.0, 0.4507], ["Si", 0.6667, 0.1667, 0.4507], ["Si", 0.8333, 0.5, 0.4507], ["Si", 0.0, 0.8333, 0.4507], ["Si", 0.0, 0.3333, 0.4507], ["C", 1.0, 0.5, 0.4366], ["C", 0.1667, 0.8333, 0.4366], ["C", 0.0, 0.0, 0.4366], ["C", 0.1667, 0.3333, 0.4366], ["C", 0.3333, 0.6667, 0.4366], ["C", 0.3333, 0.1667, 0.4366], ["C", 0.5, 0.5, 0.4366], ["C", 0.6667, 0.8333, 0.4366], ["C", 0.5, 1.0, 0.4366], ["C", 0.6667, 0.3333, 0.4366], ["C", 0.8333, 0.6667, 0.4366], ["C", 0.8333, 0.1667, 0.4366], ["Si", 1.0, 0.5, 0.3936], ["Si", 0.1667, 0.8333, 0.3936], ["Si", 0.0, 0.0, 0.3936], ["Si", 0.1667, 0.3333, 0.3936], ["Si", 0.3333, 0.6667, 0.3936], ["Si", 0.3333, 0.1667, 0.3936], ["Si", 0.5, 0.5, 0.3936], ["Si", 0.6667, 0.8333, 0.3936], ["Si", 0.5, 1.0, 0.3936], ["Si", 0.6667, 0.3333, 0.3936], ["Si", 0.8333, 0.6667, 0.3936], ["Si", 0.8333, 0.1667, 0.3936], ["C", 0.1667, 0.6667, 0.3792], ["C", 0.3333, 0.0, 0.3792], ["C", 0.1667, 0.1667, 0.3792], ["C", 0.3333, 0.5, 0.3792], ["C", 0.5, 0.8333, 0.3792], ["C", 0.5, 0.3333, 0.3792], ["C", 0.6667, 0.6667, 0.3792], ["C", 0.8333, 0.0, 0.3792], ["C", 0.6667, 0.1667, 0.3792], ["C", 0.8333, 0.5, 0.3792], ["C", 0.0, 0.8333, 0.3792], ["C", 0.0, 0.3333, 0.3792], ["H", 0.1667, 0.6667, 0.3549], ["H", 0.3333, 0.0, 0.3549], ["H", 0.1667, 0.1667, 0.3549], ["H", 0.3333, 0.5, 0.3549], ["H", 0.5, 0.8333, 0.3549], ["H", 0.5, 0.3333, 0.3549], ["H", 0.6667, 0.6667, 0.3549], ["H", 0.8333, 0.0, 0.3549], ["H", 0.6667, 0.1667, 0.3549], ["H", 0.8333, 0.5, 0.3549], ["H", 0.0, 0.8333, 0.3549], ["H", 0.0, 0.3333, 0.3549], ["Si", 0.9998, 0.5005, 0.0016], ["Si", 0.1677, 0.8315, 0.0001], ["Si", 0.0011, 0.004, 0.9994], ["Si", 0.1665, 0.3352, 0.0003], ["Si", 0.334, 0.6674, 0.9995], ["Si", 0.3311, 0.1684, 0.0006], ["Si", 0.5004, 0.5004, 0.9987], ["Si", 0.6723, 0.8381, 0.9998], ["Si", 0.5008, 0.0009, 0.0004], ["Si", 0.6669, 0.3361, 0.0006], ["Si", 0.8345, 0.6649, 0.999], ["Si", 0.8353, 0.1688, 0.0003], ["C", 0.1678, 0.6664, 0.0148], ["C", 0.3335, 0.0013, 0.0137], ["C", 0.1661, 0.1682, 0.0146], ["C", 0.3348, 0.5014, 0.0137], ["C", 0.502, 0.8341, 0.0135], ["C", 0.4996, 0.3341, 0.0142], ["C", 0.668, 0.6679, 0.0128], ["C", 0.8358, 0.003, 0.0148], ["C", 0.6677, 0.1686, 0.0137], ["C", 0.8337, 0.5004, 0.015], ["C", 0.0007, 0.8351, 0.0127], ["C", 0.0004, 0.3345, 0.0148], ["Si", 0.1669, 0.6664, 0.0573], ["Si", 0.3332, 0.0002, 0.0569], ["Si", 0.1663, 0.1668, 0.0572], ["Si", 0.3337, 0.5002, 0.0568], ["Si", 0.5003, 0.8331, 0.0568], ["Si", 0.4998, 0.3335, 0.057], ["Si", 0.6668, 0.6667, 0.0565], ["Si", 0.8339, 0.0005, 0.0573], ["Si", 0.6669, 0.167, 0.057], ["Si", 0.8332, 0.5, 0.0574], ["Si", 0.9998, 0.8336, 0.0565], ["Si", 0.0, 0.3333, 0.0574], ["C", 0.1667, 0.5, 0.0713], ["C", 0.3333, 0.8333, 0.0713], ["C", 0.1667, 1.0, 0.0713], ["C", 0.3333, 0.3333, 0.0713], ["C", 0.5, 0.6667, 0.0713], ["C", 0.5, 0.1667, 0.0713], ["C", 0.6667, 0.5, 0.0713], ["C", 0.8333, 0.8333, 0.0713], ["C", 0.6667, 1.0, 0.0713], ["C", 0.8333, 0.3333, 0.0713], ["C", 0.0, 0.6667, 0.0713], ["C", 0.0, 0.1667, 0.0713], ["Si", 0.1667, 0.5, 0.1143], ["Si", 0.3333, 0.8333, 0.1143], ["Si", 0.1667, 1.0, 0.1143], ["Si", 0.3333, 0.3333, 0.1143], ["Si", 0.5, 0.6667, 0.1143], ["Si", 0.5, 0.1667, 0.1143], ["Si", 0.6667, 0.5, 0.1143], ["Si", 0.8333, 0.8333, 0.1143], ["Si", 0.6667, 1.0, 0.1143], ["Si", 0.8333, 0.3333, 0.1143], ["Si", 0.0, 0.6667, 0.1143], ["Si", 0.0, 0.1667, 0.1143], ["C", 0.1667, 0.6667, 0.1287], ["C", 0.3333, 0.0, 0.1287], ["C", 0.1667, 0.1667, 0.1287], ["C", 0.3333, 0.5, 0.1287], ["C", 0.5, 0.8333, 0.1287], ["C", 0.5, 0.3333, 0.1287], ["C", 0.6667, 0.6667, 0.1287], ["C", 0.8333, 0.0, 0.1287], ["C", 0.6667, 0.1667, 0.1287], ["C", 0.8333, 0.5, 0.1287], ["C", 0.0, 0.8333, 0.1287], ["C", 0.0, 0.3333, 0.1287], ["Si", 0.1667, 0.6667, 0.1715], ["Si", 0.3333, 0.0, 0.1715], ["Si", 0.1667, 0.1667, 0.1715], ["Si", 0.3333, 0.5, 0.1715], ["Si", 0.5, 0.8333, 0.1715], ["Si", 0.5, 0.3333, 0.1715], ["Si", 0.6667, 0.6667, 0.1715], ["Si", 0.8333, 0.0, 0.1715], ["Si", 0.6667, 0.1667, 0.1715], ["Si", 0.8333, 0.5, 0.1715], ["Si", 0.0, 0.8333, 0.1715], ["Si", 0.0, 0.3333, 0.1715], ["C", 1.0, 0.5, 0.1857], ["C", 0.1667, 0.8333, 0.1857], ["C", 0.0, 0.0, 0.1857], ["C", 0.1667, 0.3333, 0.1857], ["C", 0.3333, 0.6667, 0.1857], ["C", 0.3333, 0.1667, 0.1857], ["C", 0.5, 0.5, 0.1857], ["C", 0.6667, 0.8333, 0.1857], ["C", 0.5, 1.0, 0.1857], ["C", 0.6667, 0.3333, 0.1857], ["C", 0.8333, 0.6667, 0.1857], ["C", 0.8333, 0.1667, 0.1857], ["Si", 1.0, 0.5, 0.2287], ["Si", 0.1667, 0.8333, 0.2287], ["Si", 0.0, 0.0, 0.2287], ["Si", 0.1667, 0.3333, 0.2287], ["Si", 0.3333, 0.6667, 0.2287], ["Si", 0.3333, 0.1667, 0.2287], ["Si", 0.5, 0.5, 0.2287], ["Si", 0.6667, 0.8333, 0.2287], ["Si", 0.5, 1.0, 0.2287], ["Si", 0.6667, 0.3333, 0.2287], ["Si", 0.8333, 0.6667, 0.2287], ["Si", 0.8333, 0.1667, 0.2287], ["C", 0.1667, 0.6667, 0.243], ["C", 0.3333, 0.0, 0.243], ["C", 0.1667, 0.1667, 0.243], ["C", 0.3333, 0.5, 0.243], ["C", 0.5, 0.8333, 0.243], ["C", 0.5, 0.3333, 0.243], ["C", 0.6667, 0.6667, 0.243], ["C", 0.8333, 0.0, 0.243], ["C", 0.6667, 0.1667, 0.243], ["C", 0.8333, 0.5, 0.243], ["C", 0.0, 0.8333, 0.243], ["C", 0.0, 0.3333, 0.243], ["H", 0.1667, 0.6667, 0.2673], ["H", 0.3333, 0.0, 0.2673], ["H", 0.1667, 0.1667, 0.2673], ["H", 0.3333, 0.5, 0.2673], ["H", 0.5, 0.8333, 0.2673], ["H", 0.5, 0.3333, 0.2673], ["H", 0.6667, 0.6667, 0.2673], ["H", 0.8333, 0.0, 0.2673], ["H", 0.6667, 0.1667, 0.2673], ["H", 0.8333, 0.5, 0.2673], ["H", 0.0, 0.8333, 0.2673], ["H", 0.0, 0.3333, 0.2673], ["O", 0.6165, 0.9554, 0.8513], ["O", 0.6251, 0.2304, 0.8654], ["O", 0.9683, 0.9722, 0.7848], ["Mg", 0.007, 0.6586, 0.6846], ["Ti", 0.6667, 0.859, 0.881], ["Ti", 0.5148, 0.6676, 0.6884], ["O", 0.072, 0.2303, 0.7713], ["O", 0.8102, 0.2059, 0.7592], ["Ti", 0.1953, 0.6991, 0.9355], ["Ti", 0.9018, 0.3972, 0.7389], ["Ti", 0.5044, 0.1658, 0.6863], ["O", 0.6147, 0.1472, 0.7139], ["O", 0.9945, 0.4966, 0.9639], ["O", 0.1738, 0.5172, 0.918], ["O", 0.4917, 0.4981, 0.6593], ["O", 0.6543, 0.4456, 0.9112], ["O", 0.5321, 0.6994, 0.8957], ["O", 0.3437, 0.6876, 0.6584], ["O", 0.6667, 0.997, 0.9122], ["Ti", 0.5939, 0.1581, 0.756], ["Ti", 0.343, 0.9667, 0.7892], ["O", 0.3323, 0.8376, 0.9116], ["O", 0.653, 0.3293, 0.6598], ["Ti", 0.4942, 0.8057, 0.7936], ["Ti", 0.0114, 0.9844, 0.8726], ["Ti", 0.2729, 0.7168, 0.745], ["O", 0.8539, 0.1571, 0.6599], ["O", 0.3291, 0.6656, 0.9621], ["O", 0.7128, 0.9292, 0.7847], ["O", 0.8454, 0.1713, 0.9627], ["O", 0.8489, 0.9168, 0.9022], ["O", 0.0293, 0.555, 0.8526], ["Ti", 0.6639, 0.1315, 0.8369], ["Ti", 0.4962, 0.0056, 0.9232], ["Ti", 0.8256, 0.4997, 0.9362], ["O", 0.1643, 0.318, 0.6604], ["O", 0.9674, 0.3174, 0.7102], ["O", 0.0056, 0.1927, 0.9173], ["Ti", 0.6898, 0.502, 0.6905], ["O", 0.1568, 0.3321, 0.9631], ["Mg", 0.0128, 0.8299, 0.7595], ["O", 0.6997, 0.8632, 0.9627], ["O", 0.0028, 0.0236, 0.9617], ["O", 0.1653, 0.8365, 0.6594], ["O", 0.3317, 0.0026, 0.701], ["O", 0.3723, 0.8348, 0.8151], ["O", 0.0692, 0.8626, 0.8599], ["Ti", 0.3465, 0.8331, 0.684], ["O", 0.6476, 0.6322, 0.7075], ["O", 0.4742, 0.159, 0.9177], ["O", 0.3671, 0.6283, 0.7726], ["Ti", 0.8832, 0.0801, 0.7603], ["O", 0.7589, 0.4329, 0.8251], ["O", 0.817, 0.8706, 0.8461], ["O", 0.0772, 0.1268, 0.8427], ["O", 0.141, 0.0549, 0.9042], ["O", 0.3338, 0.1709, 0.6588], ["O", 0.2889, 0.348, 0.8033], ["O", 0.408, 0.1078, 0.7587], ["Ti", 0.0136, 0.3592, 0.9335], ["O", 0.3539, 0.4929, 0.7069], ["O", 0.8352, 0.6425, 0.9624], ["O", 0.0109, 0.6563, 0.9156], ["O", 0.5016, 0.3326, 0.7031], ["Ti", 0.1408, 0.1427, 0.8049], ["Ti", 0.7517, 0.4951, 0.787], ["O", 0.6384, 0.8021, 0.6598], ["O", 0.1754, 0.8161, 0.9635], ["O", 0.9267, 0.491, 0.7808], ["Ti", 0.1488, 0.9929, 0.6892], ["Ti", 0.1973, 0.4372, 0.7767], ["O", 0.5038, 0.0002, 0.9633], ["O", 0.8124, 0.6082, 0.8691], ["O", 0.4903, 0.0016, 0.6586], ["O", 0.0063, 0.5131, 0.659], ["Ti", 0.1664, 0.1776, 0.9343], ["O", 0.2358, 0.043, 0.8057], ["O", 0.1863, 0.805, 0.7673], ["O", 0.1744, 0.1727, 0.7058], ["O", 0.8639, 0.3679, 0.9161], ["O", 0.6929, 0.356, 0.7551], ["O", 0.8578, 0.2382, 0.829], ["O", 0.0344, 0.857, 0.7145], ["O", 0.1188, 0.5112, 0.7481], ["Ti", 0.9484, 0.4316, 0.8211], ["O", 0.3213, 0.1792, 0.9631], ["O", 0.4507, 0.7849, 0.7101], ["O", 0.5752, 0.6916, 0.8141], ["O", 0.0139, 0.0043, 0.6607], ["Ti", 0.7852, 0.8268, 0.8067], ["O", 0.8467, 0.5106, 0.7127], ["Ti", 0.9991, 0.6793, 0.8743], ["Ti", 0.4875, 0.323, 0.9357], ["Ti", 0.4701, 0.4854, 0.8166], ["O", 0.1884, 0.7156, 0.7092], ["O", 0.5635, 0.1048, 0.801], ["Ti", 0.8249, 0.0102, 0.9377], ["O", 0.5593, 0.4491, 0.7885], ["O", 0.1301, 0.4666, 0.8095], ["O", 0.3395, 0.337, 0.9173], ["O", 0.8328, 0.6972, 0.7855], ["O", 0.6655, 0.3491, 0.9631], ["O", 0.5082, 0.4252, 0.852], ["O", 0.4948, 0.4903, 0.9615], ["Mg", 0.3871, 0.5531, 0.9293], ["Ti", 0.3291, 0.338, 0.6878], ["O", 0.4559, 0.8942, 0.7609], ["Ti", 0.6596, 0.4168, 0.8673], ["Ti", 0.9853, 0.1833, 0.689], ["O", 0.8891, 0.0447, 0.7216], ["O", 0.8201, 0.6377, 0.6605]]}, "definitions": "The barrier for holes is the channel's valence edge less the insulator's, and that for electrons is the insulator's conduction edge less the channel's. By our own rule, the glass's valence edge passes over one filled level for every 20 anions, which in oxides usually puts it 0.2 to 0.7 eV under the highest, and with nitrogen can put it further. Its conduction edge passes over up to as many empty levels that are spread over fewer than ten atoms.", "run_times": ["r²SCAN and HSE06 on the channel's crystal (8 atoms): 8 s on 16 vCPUs (Intel Xeon).", "melt, quench and vibrations of the glass with PET-MAD, 6 runs (107 atoms): 1,479 to 1,655 s each on 4 vCPUs (Intel Xeon).", "r²SCAN relaxation of the glass in the DFT code, 6 runs (107 atoms): 259 to 1,138 s each on 16 vCPUs (Intel Xeon).", "levels of the glass in the DFT code, once with HSE06 and twice with dielectric-dependent PBE0, 6 runs (107 atoms): 349 to 669 s each on 16 vCPUs (AMD EPYC, Intel Xeon).", "melt and quench of the insulator on the channel with PET-MAD, 10 runs (279 atoms): 1,366 to 5,157 s each on 16 vCPUs (AMD EPYC).", "r²SCAN relaxation of the stack in the DFT code, 10 runs (375 atoms): 208 to 536 s each on 16 vCPUs (Intel Xeon)."]}